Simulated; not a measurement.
{"formula": "LaMg10Ag2", "space_group": "Fmmm", "property": "electric field gradients and quadrupole couplings", "method": {"name": "r²SCAN", "program": "dft", "known_error": "In our tests on 74 crystals, 83 quadrupole couplings of various elements lay typically 10% from the measured ones, and within 25% four times in five, though small ones can be far off."}, "notes": ["The gradients are for atoms at rest. Vzz is the tensor's principal value of largest size. A coupling is the size of eQVzz/h, for the isotope's tabulated quadrupole moment Q (Stone, IAEA, INDC(NDS)-0833, 2021). A site's number counts its element's sites in the structure's order."], "caution": "Some of these results are doubtful; see the notes after them.", "structure": {"cell": {"a": 5.704, "b": 14.333, "c": 14.404}, "sites": [["La", "4a", 0, 0, 0], ["Mg", "8e", 0.25, 0.25, 0], ["Mg", "16m", 0, 0.1037, 0.3875], ["Mg", "16m", 0, 0.1687, 0.1803], ["Ag", "8d", 0.25, 0, 0.25]], "relaxed_in": "r²SCAN", "starting_structure": "a calculated one from the Alexandria database"}, "values": {"sites": {"La": {"Vzz_1e21_V_per_m2": 3.99, "asymmetry": 0.08, "Vzz_axis": "along a", "isotope": "139La", "quadrupole_coupling_size_MHz": 19.9, "highest_NQR_line_MHz": 4.26}, "Mg1": {"Vzz_1e21_V_per_m2": 0.54, "asymmetry": 0.44, "isotope": "25Mg", "quadrupole_coupling_size_MHz": 2.62, "highest_NQR_line_MHz": 0.758}, "Mg2": {"Vzz_1e21_V_per_m2": 0.66, "asymmetry": 0.89, "isotope": "25Mg", "quadrupole_coupling_size_MHz": 3.18, "highest_NQR_line_MHz": 0.856}, "Mg3": {"Vzz_1e21_V_per_m2": 0.35, "asymmetry": 0.49, "isotope": "25Mg", "quadrupole_coupling_size_MHz": 1.69, "highest_NQR_line_MHz": 0.488}, "Ag": {"Vzz_1e21_V_per_m2": -3.56, "asymmetry": 0.93}}}, "ground_state": {"method": "r²SCAN", "program": "dft", "energy_above_hull_meV_per_atom": 9, "magnetic_order": "none"}, "notes_on_the_results": {"notes": ["At Mg1, Mg2, Mg3 and Ag, a coarser mesh of k-points may change the gradient by up to a quarter, or by 0.04 × 10²¹ V/m² where it is small.", "Where the asymmetry is near 1, Vzz's sign and axis say little."]}, "run_times": {"this_property": ["r²SCAN single point with electric field gradients, 2 runs (13 atoms): 11 s (320 k-points) and 17 s (768 k-points) on 16 vCPUs (AMD EPYC)."]}}